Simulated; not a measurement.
{"formula": "Bi3AuO6", "space_group": "Cmc2_1", "property": "electric field gradients and quadrupole couplings", "method": {"name": "r²SCAN", "program": "dft", "known_error": "These runs use's own PAW data, which differ from the ground state's."}, "notes": ["Spin–orbit coupling is left out, which can move the gradients at and beside Bi and Au. In our tests it moved some heavy elements' by next to nothing, and Bi's in Bi₂Se₃ by over half.", "The remaining notes are on the crystal's structure and ground state.", "In our tests on compounds of Rh, Ir, Pd, Pt or Au with oxygen or a halogen, the gap in r²SCAN was typically 30 to 50% narrower than HSE06's, which may itself be too wide."], "caution": "Some of these results are doubtful; see the notes after them.", "values": {"sites": {"Bi1": {"Vzz_1e21_V_per_m2": -38.7, "asymmetry": 0.09, "Vzz_axis": "at 39° to its shortest bond (to O)", "isotope": "209Bi", "quadrupole_coupling_size_MHz": 394, "highest_NQR_line_MHz": 65.7}, "Bi2": {"Vzz_1e21_V_per_m2": -40.6, "asymmetry": 0.28, "Vzz_axis": "at 40° to its shortest bond (to O)", "isotope": "209Bi", "quadrupole_coupling_size_MHz": 414, "highest_NQR_line_MHz": 68.6}, "Au": {"Vzz_1e21_V_per_m2": 19.2, "asymmetry": 0.28, "isotope": "197Au", "quadrupole_coupling_size_MHz": 254, "highest_NQR_line_MHz": 129}, "O1": {"Vzz_1e21_V_per_m2": 8.52, "asymmetry": 0.8, "isotope": "17O", "quadrupole_coupling_size_MHz": 5.27, "highest_NQR_line_MHz": 1.44}, "O2": {"Vzz_1e21_V_per_m2": 10.7, "asymmetry": 0.37, "isotope": "17O", "quadrupole_coupling_size_MHz": 6.62, "highest_NQR_line_MHz": 1.94}, "O3": {"Vzz_1e21_V_per_m2": -4.64, "asymmetry": 0.28, "isotope": "17O", "quadrupole_coupling_size_MHz": 2.87, "highest_NQR_line_MHz": 0.848}, "O4": {"Vzz_1e21_V_per_m2": 10.5, "asymmetry": 0.86, "isotope": "17O", "quadrupole_coupling_size_MHz": 6.51, "highest_NQR_line_MHz": 1.76}}}, "structure": {"cell": {"a": 8.68, "b": 13.442, "c": 5.573}, "sites": [["Bi", "4a", 0, 0.0918, 0], ["Bi", "8b", 0.2322, 0.3791, 0.049], ["Au", "4a", 0, 0.3051, 0.4354], ["O", "4a", 0, 0.1695, 0.5883], ["O", "4a", 0, 0.4269, 0.2337], ["O", "8b", 0.1529, 0.0049, 0.7595], ["O", "8b", 0.2309, 0.3059, 0.4092]], "relaxed_in": "r²SCAN", "starting_structure": "a calculated one from the Alexandria database"}, "ground_state": {"method": "r²SCAN", "program": "dft", "energy_above_hull_meV_per_atom": 54, "magnetic_order": "none"}, "notes_on_the_results": {"notes": ["The gradients are for atoms at rest. Vzz is the tensor's principal value of largest size. A coupling is the size of eQVzz/h, for the isotope's tabulated quadrupole moment Q (Stone, IAEA, INDC(NDS)-0833, 2021, and for Bi arXiv:2503.19488). A site's number counts its element's sites in the structure's order.", "By Löwdin's projections in the DFT code, Bi1's p orbital along the axis of Vzz holds 0.65 electrons, and the two across it 0.52 each on average; Bi2's p orbital along the axis of Vzz holds 0.64 electrons, and the two across it 0.53 each on average. These counts move charge from anions to cations, so they compare only between sites with like neighbours, and to about 0.03 electron. In our tests an imbalance of under 0.2 electron followed the gradient poorly.", "The gradient at Au is less sure than the known error says. Those of linear gold(I) were 11 to 38% too small, and those of square-planar gold(III) up to 1.9 mm/s off, most of all where the measured one is near zero.", "Where the asymmetry is near 1, Vzz's sign and axis say little."]}, "run_times": {"this_property": ["r²SCAN single point with electric field gradients (20 atoms, 120 k-points): 88 s on 4 vCPUs (Intel Xeon).", "r²SCAN single point (20 atoms, 120 k-points): 43 s on 4 vCPUs (AMD EPYC).", "Together these used 8.7 vCPU-minutes."]}}